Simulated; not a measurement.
{"formula": "CuICl2", "space_group": "P-1", "property": "magnetic ordering temperature, exchange couplings and magnons", "method": {"name": "r²SCAN linear response, with a classical Monte Carlo", "program": "The DFT code and UppASD 6.0.2"}, "notes": ["These values belong to the calculated collinear order, which may well not be the real one, and another order would have others.", "The spins are turned slightly, with all the electrons free to relax, and the energy is mapped on E = −Σ J e·e over pairs of unit vectors, so a positive J favours parallel spins.", "The model leaves out anisotropy, which can hold a collinear order against a small gain.", "The Curie–Weiss temperature is much rougher than an ordering temperature, and can have the wrong sign where couplings compete.", "A coupling's neighbours are the number of such pairs that an atom of its first site has, on average.", "An element's sites are numbered as they come in the structure.", "The values leave out spin–orbit coupling.", "The remaining notes are on the crystal's structure and ground state.", "The ground state's two gaps alone don't show whether spin–orbit coupling has inverted the bands.", "Without a U, r²SCAN+rVV10 can turn an insulating oxide or halide with moments into a metal.", "r²SCAN+rVV10 can give a metal moments that are too large, or that the real one lacks, and can choose the wrong order."], "caution": "Some of these results are doubtful; see the notes after them.", "structure": {"cell": {"a": 3.989, "b": 5.717, "c": 10.394, "alpha": 79.68, "beta": 69.39, "gamma": 82.05}, "sites": [["Cu", "2i", 0.2453, 0.2494, 0.0014], ["I", "2i", 0.1033, 0.2512, 0.5013], ["Cl", "2i", 0.0321, 0.5308, 0.1433], ["Cl", "2i", 0.4538, 0.966, 0.86]], "relaxed_in": "r²SCAN+rVV10", "starting_structure": "a calculated one from the Alexandria database"}, "values": {"neel_temperature_K": null, "mean_field_temperature_K": null, "curie_weiss_temperature_K": 7.2, "model_keeps_the_order": false, "magnon_bandwidth_meV": null, "mean_spins_with_what_they_induce_μB": {"Cu": 0.98}, "chief_couplings": [{"pair": "Cu–Cu", "distance_Å": 3.24, "neighbours": 1, "spins": "parallel", "J_meV": 8.2}, {"pair": "Cu–Cu", "distance_Å": 3.26, "neighbours": 1, "spins": "opposed", "J_meV": 8.1}, {"pair": "Cu–Cu", "distance_Å": 3.68, "neighbours": 1, "spins": "opposed", "J_meV": -0.11}, {"pair": "Cu–Cu", "distance_Å": 3.73, "neighbours": 1, "spins": "parallel", "J_meV": -0.07}, {"pair": "Cu–Cu", "distance_Å": 3.99, "neighbours": 2, "spins": "parallel", "J_meV": 0.06}, {"pair": "Cu–Cu", "distance_Å": 6.5, "neighbours": 2, "spins": "opposed", "J_meV": -6.8}, {"pair": "Cu–Cu", "distance_Å": 9.74, "neighbours": 1, "spins": "opposed", "J_meV": -0.42}, {"pair": "Cu–Cu", "distance_Å": 9.74, "neighbours": 2, "spins": "opposed", "J_meV": 0.0}, {"pair": "Cu–Cu", "distance_Å": 9.77, "neighbours": 1, "spins": "parallel", "J_meV": -0.6}]}, "ground_state": {"method": "r²SCAN+rVV10", "program": "dft", "energy_above_hull_meV_per_atom": 34, "magnetic_order": "antiferromagnetic"}, "notes_on_the_results": {"notes": ["In this calculation it is an insulator, with a gap of 0.21 eV. That is judged on a k-mesh, between whose points so narrow a gap may close. The moment on Cl1 (0.19 μB) counts as induced, and not as a spin. Induced moments are by Hirshfeld's partitioning.", "All of one atom's couplings add up to: Cu +13.9 meV. In such a sum each counts as positive where it favours this order. The model fades them out between 7 and 14 Å, and each sum is of the faded ones, though the chief couplings are given whole. In the model, parallel spins lie 6.0 meV per spin above this order, with the structure held.", "Cooled in UppASD, the model ends in a spiral or canted state, 1.5 meV per spin below this order. That gain is 17.7% of the cooled state's energy. In that state the Cu–Cu pairs at 3.24 Å that are parallel in this order have a mean cosine of +0.36, and the Cu–Cu pairs at 3.26 Å that are opposed in this order have a mean cosine of +0.32.", "In a classical Monte Carlo (UppASD) the cooled state orders at 12 K, against 65 K in mean field. Since that state isn't the collinear order that was calculated, neither of its temperatures is given as a value. Couplings from small turns may not hold so far from the calculated order, so they suggest only that turning some spins would lower it. Its couplings of over a twentieth of the strongest join the spins only into chains. The Monte Carlo's figure then rests on what little holds the order together, and on the shape of the sample that was simulated, so it isn't given as a value. Whether and where the real crystal orders would also depend on quantum fluctuations and on the anisotropy, which is left out.", "The response is on a k-mesh of 72 points, with a smearing of 0.05 eV.", "The remaining notes are on the crystal's structure and ground state.", "A non-collinear magnetic order, of which none was calculated, is likely to be lower."]}, "run_times": {"this_property": ["r²SCAN single point (16 atoms, 48 k-points, spin-polarised, light settings): 10 s on 16 vCPUs (Intel Xeon).", "r²SCAN single point with exchange couplings (16 atoms, 72 k-points, spin-polarised): 2.8 min on 16 vCPUs (AMD EPYC).", "UppASD, classical Heisenberg Monte Carlo temperature scan with the model's ground state (4 spins and 214 couplings per cell, supercells of some thousands of spins): 3.8 min on 2 vCPUs (AMD EPYC).", "Together these used 55 vCPU-minutes."]}}